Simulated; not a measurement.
{"material": "amorphous Al₆₉Y₃₁ oxide", "nominal_atomic_percent": {"Al": 27.6, "O": 60.0, "Y": 12.4}, "how_its_cells_were_made": "The learned potential PET-MAD-S 1.6 cooled 6 melts of about 100 atoms (starting temperature 3200 to 4100 K) at 70 to 89 K/ps, with its pressure corrected to DFT's, to 45% of their starting temperature, and then to 300 K in a few ps. VASP, in r²SCAN+rVV10 without spin, then relaxed each glass's atoms and volume at 0 K. Springs kept the hot anions from pairing. So fast a quench leaves more disorder than a real glass has, and the composition may really crystallise or unmix.", "cell": "Number 4 of 6. One cell's values scatter about the glass's.", "atoms_in_the_cell": {"Al": 27, "O": 60, "Y": 13}, "structure": {"method": "A learned potential's quench, last relaxed in r²SCAN+rVV10 by our DFT code.", "cubic_cell_side_angstrom": 10.615, "positions_angstrom": {"Al": [[10.47, 2.47, 10.11], [4.1, 0.72, 9.78], [7.53, 6.73, 3.05], [8.02, 9.8, 2.72], [7.3, 3.77, 3.28], [7.04, 6.09, 0.01], [5.89, 8.57, 8.99], [0.61, 7.31, 6.63], [1.38, 10.21, 4.95], [6.86, 5.57, 5.86], [9.7, 5.55, 0.73], [9.57, 8.87, 0.23], [9.81, 8.66, 4.61], [7.32, 2.46, 10.54], [5.32, 3.05, 5.41], [0.7, 1.96, 6.92], [9.2, 2.12, 2.35], [2.99, 7.05, 9.03], [6.3, 10.35, 0.83], [3.31, 1.85, 7.38], [8.97, 7.12, 8.99], [3.57, 8.97, 0.47], [2.13, 2.47, 4.53], [5.9, 0.44, 7.07], [7.18, 8.93, 6.15], [4.87, 5.74, 2.09], [7.88, 4.01, 8.55]], "O": [[2.7, 10.33, 10.27], [4.87, 1.84, 6.59], [7.0, 9.45, 7.85], [7.06, 0.79, 10.25], [6.96, 7.27, 5.95], [7.7, 5.36, 4.21], [4.8, 10.46, 8.38], [5.28, 4.78, 5.81], [9.49, 8.94, 9.04], [0.14, 4.33, 10.5], [4.87, 0.96, 0.74], [5.35, 5.83, 0.37], [0.82, 1.29, 5.06], [7.7, 2.77, 1.61], [2.34, 1.83, 2.79], [5.31, 9.08, 0.03], [6.67, 2.53, 4.42], [7.19, 7.44, 9.48], [8.0, 5.85, 1.53], [8.77, 2.66, 9.44], [10.13, 0.7, 7.28], [0.9, 2.55, 8.68], [3.53, 3.65, 1.04], [0.5, 9.02, 0.97], [0.68, 9.07, 6.13], [0.15, 5.75, 2.18], [1.87, 7.96, 8.0], [8.51, 8.19, 3.31], [3.15, 9.19, 2.14], [8.56, 9.72, 5.38], [1.41, 4.04, 4.06], [10.19, 3.31, 6.43], [1.45, 5.77, 6.25], [8.38, 5.32, 9.65], [6.29, 10.21, 2.63], [3.7, 2.24, 9.03], [2.26, 2.91, 6.44], [5.66, 9.81, 5.74], [5.7, 4.27, 2.64], [0.02, 2.3, 1.38], [10.43, 0.6, 10.19], [3.18, 5.91, 2.69], [7.41, 1.33, 7.05], [6.42, 3.57, 9.53], [5.81, 7.1, 2.84], [3.67, 7.53, 5.16], [2.29, 0.43, 7.32], [3.11, 10.19, 4.82], [8.1, 9.49, 0.96], [9.72, 7.13, 0.01], [10.1, 6.52, 7.81], [10.17, 7.04, 5.12], [4.5, 7.7, 8.37], [3.86, 3.05, 4.43], [2.77, 7.47, 0.11], [0.56, 9.36, 3.59], [9.01, 0.58, 3.1], [7.75, 4.59, 6.97], [2.79, 5.34, 8.83], [9.08, 3.24, 3.69]], "Y": [[3.22, 5.41, 4.99], [0.91, 9.99, 8.62], [0.84, 4.66, 8.1], [1.52, 7.54, 2.21], [1.24, 0.29, 1.56], [4.53, 2.32, 2.44], [10.16, 4.87, 4.87], [8.83, 1.5, 5.42], [1.57, 4.02, 1.87], [4.65, 8.95, 3.78], [3.53, 9.05, 6.73], [4.31, 4.19, 9.8], [8.53, 0.33, 8.66]]}}, "density": {"method": "The volume that VASP's r²SCAN+rVV10 gave after the learned potential's quench.", "known_error": "It was 4% from the measured density (root mean square) in 45 oxide glasses and dense films.", "g_per_cm3": 3.95}, "thermal_conductivity": {"method": "Calculated by the harmonic theory of Allen and Feldman, in r²SCAN+rVV10 without spin, by our plane-wave PAW DFT code. That relaxed the cell's atoms again at its volume, to 0.003 eV/Å, and found its force constants by perturbation theory, at 500 eV and Γ. They were interpolated to 4×4×4 wavevectors, with the long-ranged forces of the Born charges. A mode's diffusivity sums its couplings to the others by the heat flux, and we gave that sum's delta function a Gaussian's standard deviation of 1.3 meV, which is four spacings of the lower half of the modes. The modes have Bose–Einstein statistics, and the structure is frozen at every temperature. Anharmonicity, the long free paths of sound waves, any electrons' heat and a film's interfaces are left out.", "known_error": "It usually reads low, and it failed its check on films. For about 55 bulk oxide glasses at room temperature, it gave a median 0.8 of the measured value, and 0.65 to 1.1 for eight in ten. About a quarter of those were measured as diffusivities, which we multiplied by our own heat capacities. For 19 oxide and nitride films the median was 0.8 too, but that range was 0.5 to 1.6, and it predicted the changes between one laboratory's films no better than assuming none. In–Zn and In–Ga–Zn oxides read 0.45 to 0.75, and no oxide of Hf or Zr could be checked. Other temperatures are nearly unchecked, and the cold values can be much lower still, as Si₃N₄'s was at 100 K.", "at_300_k_w_per_m_k": 1.12, "along_x_y_and_z_at_300_k_w_per_m_k": [1.06, 1.16, 1.13], "by_temperature_w_per_m_k": {"100 K": 0.503, "150 K": 0.733, "200 K": 0.902, "250 K": 1.03, "300 K": 1.12, "400 K": 1.23, "500 K": 1.3, "600 K": 1.34}}, "dielectric_response": {"method": "Perturbation theory in r²SCAN+rVV10 by our DFT code, on a shifted 2×2×2 mesh, with the ions' part from the harmonic modes at Γ. One soft mode can dominate that part in a cell.", "known_error": "These weren't themselves checked against measurements. In 356 oxide cells both constants were a median 2% above those of a method in VASP, whose static constant erred by about 25% against measured oxides. That one was 1.6 to 1.8 times too high for five of nine films with much La or Zr, and only 0.4 to 0.6 of the four highest measured constants, those of Nb₂O₅, SrTa₂O₆, LaLuO₃ and a bismuth borate.", "electronic_dielectric_constant": 3.2, "static_dielectric_constant": 15.4, "mean_born_charges_e": {"Al": 2.74, "O": -2.02, "Y": 3.64}}, "run_times": ["r²SCAN+rVV10 relaxation, perturbation theory with a field and Allen–Feldman sums in our DFT code (100 atoms): 407 s on 16 vCPUs (AMD EPYC)."]}